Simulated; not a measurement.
{"formula": "Ca2BiIrO8", "space_group": "Cmmm", "property": "Mössbauer parameters", "of": {"nucleus": "193Ir"}, "method": {"name": "r²SCAN", "program": "dft", "known_error": "These runs use's own PAW data, which differ from the ground state's."}, "notes": ["Spin–orbit coupling is left out, which can move the gradients at and beside Bi and Ir. In our tests it moved some heavy elements' by next to nothing, and Bi's in Bi₂Se₃ by over half."], "caution": "The crystal's structure or ground state is in some doubt; see the notes after the results.", "values": {"sites": {"Ir": {"isomer_shift_mm_per_s": 1.83, "quadrupole_splitting_mm_per_s": 2.03, "Vzz_1e21_V_per_m2": 12.7, "asymmetry": 0.48, "Vzz_axis": "along a (towards a neighbouring O)"}}}, "structure": {"cell": {"a": 7.019, "b": 7.233, "c": 6.576}, "sites": [["Ca", "4k", 0, 0, 0.2511], ["Bi", "2b", 0.5, 0, 0], ["Ir", "2c", 0.5, 0, 0.5], ["O", "4g", 0.2117, 0, 0], ["O", "4h", 0.2445, 0, 0.5], ["O", "8n", 0, 0.3232, 0.2778]], "relaxed_in": "r²SCAN", "starting_structure": "a calculated one from the Alexandria database"}, "ground_state": {"method": "r²SCAN", "program": "dft", "energy_above_hull_meV_per_atom": 89, "magnetic_order": "none"}, "notes_on_the_results": {"notes": ["The parameters are for atoms at rest. Velocities are for the γ ray of 73 keV. The splitting has the sign of eQVzz, for the ground level's tabulated quadrupole moment Q of +751 mb (Stone, IAEA, INDC(NDS)-0833, 2021).", "By Löwdin's projections in the DFT code, Ir's d orbitals hold 6.45 electrons, and dxy + dx²−y² − (dxz + dyz)/2 − dz² is +0.66, with z along the axis of Vzz. These counts move charge from anions to cations, so they compare only between sites with like neighbours, and to about 0.03 electron. A positive imbalance makes Vzz more positive, but uneven p orbitals, which aren't counted, often outweigh it.", "The isomer shift is against Ir metal, from the density at the nucleus by a straight line that is fitted to the measured shifts of 7 sites. So few sites make the known error itself unsure, and five of them are complex ions, which we calculated in salts of our own choice.", "The remaining notes are on the crystal's structure and ground state.", "In r²SCAN, a gap as narrow as this crystal's is often half the real one, or less."]}, "run_times": {"this_property": ["r²SCAN single point with electric field gradients (12 atoms, 216 k-points): 14 s on 4 vCPUs (Intel Xeon).", "r²SCAN single point (12 atoms, 216 k-points): 14 s on 4 vCPUs (AMD EPYC).", "Together these used 1.9 vCPU-minutes."]}}